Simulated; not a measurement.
{"formula": "Na3Ce2YSe6", "space_group": "C2/m", "property": "Bader charges", "method": {"name": "r²SCAN+rVV10, with Bader's analysis of the density", "program": "our DFT code", "known_error": "In our tests on over 100 crystals, our DFT code's and VASP's mean charges of an element differed by 0.01 e in the median, and by about 0.3 e at most, in perchlorates, where our DFT code's match a calculation with all the electrons."}, "notes": ["A Bader charge is not an oxidation state: in a salt it's usually smaller, and in an alloy it also counts how the atoms share the space.", "Our own script averages the atoms' charges, and gives any maximum of the density on a bond between two like atoms of a non-metal or metalloid to those atoms.", "The remaining notes are on the crystal's structure and ground state.", "r²SCAN leaves the 4f electron of trivalent Ce at the Fermi level, which can make an insulator a metal. A partly filled 4f shell has several states in r²SCAN, and a calculation can end in one that is up to 0.1 eV per atom above the lowest.", "r²SCAN+rVV10 can choose the wrong magnetic order, or give one to a crystal that really has none."], "caution": "The crystal's structure or ground state is in some doubt; see the notes after the results.", "values": {"mean_charges_e": {"Na": 0.86, "Ce": 1.8, "Y": 1.97, "Se": -1.36}, "mean_basin_volumes_Å3": {"Na": 9.7, "Ce": 21.0, "Y": 15.3, "Se": 38.9}}, "structure": {"cell": {"a": 7.341, "b": 12.717, "c": 7.278, "beta": 109.67}, "sites": [["Na", "2a", 0, 0, 0], ["Na", "4g", 0, 0.3324, 0], ["Ce", "4h", 0, 0.1666, 0.5], ["Y", "2d", 0, 0.5, 0.5], ["Se", "4i", 0.255, 0, 0.737], ["Se", "8j", 0.2415, 0.3379, 0.7382]], "relaxed_in": "r²SCAN+rVV10", "starting_structure": "a calculated one from the Alexandria database"}, "ground_state": {"method": "r²SCAN+rVV10", "program": "our DFT code", "energy_above_hull_meV_per_atom": 3, "magnetic_order": "antiferromagnetic", "kind_of_order_is_decided_in_this_method": false}, "notes_on_the_results": {"notes": ["The remaining notes are on the crystal's structure and ground state.", "The magnetic order is undecided, since the lowest states are too close to rank with confidence.", "The gap depends on the order: in r²SCAN+rVV10 and on the same k-points, another state, with a net moment of 2.0 μB per formula unit, has a gap that is 0.12 eV narrower.", "Beside the open 4f shell of trivalent Ce, the gap in r²SCAN+rVV10 usually opens at the 4f levels, and one of this size was typically a third of HSE06's in our tests."]}, "run_times": {"this_property": ["Our DFT code, r²SCAN+rVV10 single point with Bader charges (12 atoms, 5×5×5 k-mesh, spin-polarised): 2.0 min on 16 vCPUs (Intel Xeon)."]}}